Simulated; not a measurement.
{"series": "Responses to fields and strains: Fluorite oxides with 2 Ce on cation sites, in a cell of 32 formula units, as a (111) film at -1% strain", "what_changes": "the host", "about": "These values are gathered from the members' own records, and the series may have further members that aren't given here. A pair of members is compared in the methods that have both. The methods disagree on it if two put it in opposite orders, each by more than any stated margin, and it's otherwise too close to tell if one is within that margin. Signs are counted likewise. A percentage is null where the mean size is within the margin. Agreement between methods doesn't show that they're right.", "quantities": [{"quantity": "the polar phase's static permittivity normal to the film", "methods_and_checks": ["DFT, for one domain at 0 K, from structures that the learned potential PET-MAD proposed. Each functional has its own relaxations. Against measurements, the static permittivity of stress-free cells in r²SCAN+rVV10 had errors of −31 to +145% (8 values) in HfO2 and its alloys and −11 to +27% (6 values) in ZrO2 and its alloys."], "members": [{"member": "Hf0.5Zr0.5O2", "r²SCAN+rVV10": 24.3, "r²SCAN": 25.1, "PBEsol": 25.7, "LDA": 24.2}, {"member": "HfO2", "r²SCAN+rVV10": 22.4, "r²SCAN": 23.1, "PBEsol": 23.8, "LDA": 22.5}, {"member": "ZrO2", "r²SCAN+rVV10": 26.4, "r²SCAN": 27.3, "PBEsol": 27.9, "LDA": 26.0}], "agreement": {"margin": 0.3, "all methods": {"on_each_member's_sign": {"agree": 3, "disagree": 0}, "on_each_pair's_order": {"agree": 3, "disagree": 0}}, "r²SCAN against r²SCAN+rVV10": {"on_each_member's_sign": {"agree": 3, "disagree": 0}, "on_each_pair's_order": {"agree": 3, "disagree": 0}, "mean_difference": 0.8, "mean_absolute_difference_as_percent_of_the_mean_size": 3.3, "mean_absolute_difference_in_changes_between_members_as_percent_of_their_mean_size": 5.0}, "PBEsol against r²SCAN+rVV10": {"on_each_member's_sign": {"agree": 3, "disagree": 0}, "on_each_pair's_order": {"agree": 3, "disagree": 0}, "mean_difference": 1.43, "mean_absolute_difference_as_percent_of_the_mean_size": 5.9, "mean_absolute_difference_in_changes_between_members_as_percent_of_their_mean_size": 2.5}, "LDA against r²SCAN+rVV10": {"on_each_member's_sign": {"agree": 3, "disagree": 0}, "on_each_pair's_order": {"agree": 3, "disagree": 0}, "mean_difference": -0.133, "mean_absolute_difference_as_percent_of_the_mean_size": 0.8, "mean_absolute_difference_in_changes_between_members_as_percent_of_their_mean_size": 12.5}}}, {"quantity": "the polar phase's e33, in C/m²", "methods_and_checks": ["DFT, for one domain at 0 K, from structures that the learned potential PET-MAD proposed. Each functional has its own relaxations. Signs are for an axis along the polarisation, as counted from the fluorite structure. This quantity wasn't checked against measurements in HfO2 or ZrO2."], "members": [{"member": "Hf0.5Zr0.5O2", "r²SCAN+rVV10": -1.72, "r²SCAN": -1.51, "PBEsol": -1.62, "LDA": -1.86}, {"member": "HfO2", "r²SCAN+rVV10": -1.58, "r²SCAN": -1.4, "PBEsol": -1.51, "LDA": -1.69}, {"member": "ZrO2", "r²SCAN+rVV10": -1.94, "r²SCAN": -1.69, "PBEsol": -1.82, "LDA": -2.11}], "agreement": {"margin": 0.015, "all methods": {"on_each_member's_sign": {"agree": 3, "disagree": 0}, "on_each_pair's_order": {"agree": 3, "disagree": 0}}, "r²SCAN against r²SCAN+rVV10": {"on_each_member's_sign": {"agree": 3, "disagree": 0}, "on_each_pair's_order": {"agree": 3, "disagree": 0}, "mean_difference": 0.213, "mean_absolute_difference_as_percent_of_the_mean_size": 12.2, "mean_absolute_difference_in_changes_between_members_as_percent_of_their_mean_size": 19.4}, "PBEsol against r²SCAN+rVV10": {"on_each_member's_sign": {"agree": 3, "disagree": 0}, "on_each_pair's_order": {"agree": 3, "disagree": 0}, "mean_difference": 0.0967, "mean_absolute_difference_as_percent_of_the_mean_size": 5.5, "mean_absolute_difference_in_changes_between_members_as_percent_of_their_mean_size": 13.9}, "LDA against r²SCAN+rVV10": {"on_each_member's_sign": {"agree": 3, "disagree": 0}, "on_each_pair's_order": {"agree": 3, "disagree": 0}, "mean_difference": -0.14, "mean_absolute_difference_as_percent_of_the_mean_size": 8.0, "mean_absolute_difference_in_changes_between_members_as_percent_of_their_mean_size": 16.7}}}, {"quantity": "the polar phase's d33 with its plane clamped, in pm/V", "methods_and_checks": ["DFT, for one domain at 0 K, from structures that the learned potential PET-MAD proposed. Each functional has its own relaxations. Signs are for an axis along the polarisation, as counted from the fluorite structure. This quantity wasn't checked against measurements in HfO2 or ZrO2."], "members": [{"member": "Hf0.5Zr0.5O2", "r²SCAN+rVV10": -3.13, "r²SCAN": -3.41, "PBEsol": -3.03, "LDA": -2.64}, {"member": "HfO2", "r²SCAN+rVV10": -2.65, "r²SCAN": -2.94, "PBEsol": -2.62, "LDA": -2.23}, {"member": "ZrO2", "r²SCAN+rVV10": -3.57, "r²SCAN": -3.84, "PBEsol": -3.39, "LDA": -3.0}], "agreement": {"margin": 0.05, "all methods": {"on_each_member's_sign": {"agree": 3, "disagree": 0}, "on_each_pair's_order": {"agree": 3, "disagree": 0}}, "r²SCAN against r²SCAN+rVV10": {"on_each_member's_sign": {"agree": 3, "disagree": 0}, "on_each_pair's_order": {"agree": 3, "disagree": 0}, "mean_difference": -0.28, "mean_absolute_difference_as_percent_of_the_mean_size": 9.0, "mean_absolute_difference_in_changes_between_members_as_percent_of_their_mean_size": 2.2}, "PBEsol against r²SCAN+rVV10": {"on_each_member's_sign": {"agree": 3, "disagree": 0}, "on_each_pair's_order": {"agree": 3, "disagree": 0}, "mean_difference": 0.103, "mean_absolute_difference_as_percent_of_the_mean_size": 3.3, "mean_absolute_difference_in_changes_between_members_as_percent_of_their_mean_size": 16.3}, "LDA against r²SCAN+rVV10": {"on_each_member's_sign": {"agree": 3, "disagree": 0}, "on_each_pair's_order": {"agree": 3, "disagree": 0}, "mean_difference": 0.493, "mean_absolute_difference_as_percent_of_the_mean_size": 15.8, "mean_absolute_difference_in_changes_between_members_as_percent_of_their_mean_size": 16.3}}}, {"quantity": "the tetragonal phase's static permittivity normal to the film, with its fourfold axis at about 55° to the film's normal", "methods_and_checks": ["DFT, for one domain at 0 K, from structures that the learned potential PET-MAD proposed. Each functional has its own relaxations. Against measurements, the static permittivity of stress-free cells in r²SCAN+rVV10 had errors of −31 to +145% (8 values) in HfO2 and its alloys and −11 to +27% (6 values) in ZrO2 and its alloys."], "members": [{"member": "Hf0.5Zr0.5O2", "r²SCAN+rVV10": 120.0, "r²SCAN": 2042.9, "PBEsol": 112.1, "LDA": 57.9}, {"member": "HfO2", "note": "In every method the tetragonal cell has distorted with the cell's own period, and only 0% of the Hf and Zr that could have eight bonds keep them. That can halve its permittivity.", "r²SCAN+rVV10": 14.7, "LDA": 14.4}, {"member": "ZrO2", "r²SCAN+rVV10": 59.8, "r²SCAN": 77.1, "PBEsol": 61.6, "LDA": 43.4}], "agreement": {"margin": 0.6, "all methods": {"on_each_member's_sign": {"agree": 3, "disagree": 0}, "on_each_pair's_order": {"agree": 3, "disagree": 0}}, "LDA against r²SCAN+rVV10": {"on_each_member's_sign": {"agree": 3, "disagree": 0}, "on_each_pair's_order": {"agree": 3, "disagree": 0}, "mean_difference": -26.3, "mean_absolute_difference_as_percent_of_the_mean_size": 40.5, "mean_absolute_difference_in_changes_between_members_as_percent_of_their_mean_size": 58.7}, "r²SCAN against r²SCAN+rVV10": {"on_each_member's_sign": {"agree": 2, "disagree": 0}, "on_each_pair's_order": {"agree": 1, "disagree": 0}, "mean_difference": 970.0, "mean_absolute_difference_as_percent_of_the_mean_size": 1079.1, "mean_absolute_difference_in_changes_between_members_as_percent_of_their_mean_size": 3165.4}, "PBEsol against r²SCAN+rVV10": {"on_each_member's_sign": {"agree": 2, "disagree": 0}, "on_each_pair's_order": {"agree": 1, "disagree": 0}, "mean_difference": -3.05, "mean_absolute_difference_as_percent_of_the_mean_size": 5.4, "mean_absolute_difference_in_changes_between_members_as_percent_of_their_mean_size": 16.1}}}, {"quantity": "the monoclinic phase's static permittivity normal to the film, with its long axis (when stress-free) at about 55° to the film's normal, its twofold axis at about 55° to the film's normal and the normal within its acute angle", "methods_and_checks": ["DFT, for one domain at 0 K, from structures that the learned potential PET-MAD proposed. Each functional has its own relaxations. Against measurements, the static permittivity of stress-free cells in r²SCAN+rVV10 had errors of −31 to +145% (8 values) in HfO2 and its alloys and −11 to +27% (6 values) in ZrO2 and its alloys."], "members": [{"member": "Hf0.5Zr0.5O2", "note": "In every method the monoclinic cell lies 36 to 42% of the way from the pure phase to the tetragonal phase, so its permittivity can be far from an undistorted one's.", "r²SCAN+rVV10": 25.2, "r²SCAN": 24.6, "PBEsol": 25.4}, {"member": "HfO2", "note": "In every method the monoclinic cell lies 32 to 37% of the way from the pure phase to the tetragonal phase, so its permittivity can be far from an undistorted one's.", "r²SCAN+rVV10": 23.4, "r²SCAN": 23.2, "PBEsol": 23.8, "LDA": 23.9}], "agreement": {"margin": 0.2, "all methods": {"on_each_member's_sign": {"agree": 2, "disagree": 0}, "on_each_pair's_order": {"agree": 1, "disagree": 0}}, "r²SCAN against r²SCAN+rVV10": {"on_each_member's_sign": {"agree": 2, "disagree": 0}, "on_each_pair's_order": {"agree": 1, "disagree": 0}, "mean_difference": -0.4, "mean_absolute_difference_as_percent_of_the_mean_size": 1.6, "mean_absolute_difference_in_changes_between_members_as_percent_of_their_mean_size": 22.2}, "PBEsol against r²SCAN+rVV10": {"on_each_member's_sign": {"agree": 2, "disagree": 0}, "on_each_pair's_order": {"agree": 1, "disagree": 0}, "mean_difference": 0.3, "mean_absolute_difference_as_percent_of_the_mean_size": 1.2, "mean_absolute_difference_in_changes_between_members_as_percent_of_their_mean_size": 11.1}}}]}